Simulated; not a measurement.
{"formula": "GdPtAs", "space_group": "P6_3/mmc", "property": "relaxed structure and formation energy", "method": {"name": "r²SCAN", "program": "our DFT code", "known_error": "On compounds other than oxides and halides in our tests, it missed measured formation enthalpies by 0.06 eV per atom and volumes by 1.6% on average. Its competing phases and elements may have used one too. Put on one zero, their energies agreed within 0.13 meV per atom in nine of ten, but about one magnetic run in fifty ended in another state."}, "notes": ["A learned potential took the relaxation's first steps, and DFT finished it. No distortion of lower symmetry was looked for, except any that an order of spins or orbitals brings, so the crystal may be unstable against one.", "The values with spin–orbit coupling rest on a further run, with no atom moved and the spins started along c. All the others leave it out. In our tests on six compounds, our DFT code and VASP differed by 0.01 eV per atom on average in the coupling's effect on the formation energy.", "The hull is built from a list of measured and predicted phases of these elements, in the same method. Most of those were relaxed by a learned potential and then loosely by DFT, which in a few left the potential's cell as it was.", "In our tests the cohesive energies of 22 transition metals missed by 0.4 eV per atom on average, and a compound carries its elements' errors in proportion.", "The states at the Fermi level are averaged over about 0.1 eV.", "A label such as Gd1 counts that element's sites, in the structure's order.", "r²SCAN can choose the wrong magnetic order in a metal."], "structure": {"cell": {"a": 4.285, "c": 15.554}, "sites": [["Gd", "2a", 0, 0, 0], ["Gd", "2b", 0, 0, 0.25], ["Pt", "4f", "1/3", "2/3", 0.133], ["As", "4f", "1/3", "2/3", 0.618]], "relaxed_in": "r²SCAN", "before_relaxation": {"source": "a calculated one from the Open Quantum Materials Database", "space_group": "P6_3/mmc", "cell": {"a": 4.308, "c": 15.385}, "sites": [["Gd", "2a", 0, 0, 0], ["Gd", "2b", 0, 0, 0.25], ["Pt", "4f", "1/3", "2/3", 0.1347], ["As", "4f", "1/3", "2/3", 0.6169]]}}, "values": {"formation_energy_eV_per_atom": -1.356, "energy_above_hull_meV_per_atom": 0, "cohesive_energy_eV_per_atom": 5.55, "band_gap_eV": 0.0, "states_at_fermi_level_per_eV_per_atom": 0.19, "unenhanced_sommerfeld_coefficient_mJ_per_K2_per_mol_of_atoms": 0.44, "density_g_per_cm3": 11.47, "volume_Å3_per_atom": 20.62, "magnetic_order": "ferromagnetic", "kind_of_order_is_decided_in_this_method": true, "net_moment_μB_per_formula_unit": 7.09, "formation_energy_with_spin_orbit_eV_per_atom": -1.338, "band_gap_with_spin_orbit_eV": 0.0, "states_at_fermi_level_with_spin_orbit_per_eV_per_atom": 0.19, "dimensions_of_bonding": 3, "is_polar": false, "nearest_neighbours_Å": {"Pt–As": 2.49, "Gd–Pt": 3.07, "Gd–As": 3.08}, "neighbours": {"Gd1": "6 As at 3.08 Å and 6 Pt at 3.22 Å [GdAs₆ octahedron]", "Gd2": "6 Pt at 3.07 Å and 6 As at 3.21 Å [GdAs₆ trigonal prism]", "Pt": "3 As at 2.49 Å and 6 Gd (3 at 3.07 and 3 at 3.22 Å) [PtAs₃ trigonal plane]", "As": "3 Pt at 2.49 Å and 6 Gd (3 at 3.08 and 3 at 3.21 Å)"}, "shortest_distances_of_other_pairs_Å": {"Pt–Pt": 3.64, "Gd–Gd": 3.89}, "lowest_mixture_of_other_formulas": [{"formula": "Gd2PtAs2", "space_group": "P6_3/mmc", "share_of_atoms": 0.694, "formation_energy_eV_per_atom": -1.486, "structure_is_from": "Alexandria"}, {"formula": "GdPt3", "space_group": "Pm-3m", "share_of_atoms": 0.222, "formation_energy_eV_per_atom": -0.999, "structure_is_from": "the Materials Project"}, {"formula": "PtAs2", "space_group": "Pa-3", "share_of_atoms": 0.083, "formation_energy_eV_per_atom": -0.592, "structure_is_from": "the Materials Project"}], "energy_above_that_mixture_meV_per_atom": -53}, "notes_on_the_results": {"notes": ["Through its 6 As, each Gd shares faces with 2 Gd, edges with 6 Gd and 6 Pt, and corners with 12 Gd (Gd–As–Gd 134°) and 6 Pt. Through its 3 As, Pt shares edges with 6 Gd, and corners with 6 Gd and 6 Pt (Pt–As–Pt 119°).", "The formation energy is relative to ferromagnetic hcp Gd, fcc Pt and black As (not its usual form).", "Another structure of this formula, one built by analogy with a form of GdPtP, in space group P-6m2, lies 10 meV per atom above the crystal.", "The relaxed crystal is itself among the listed phases, one built by analogy with a form of SmPtAs.", "Its electrons could fill whole bands, but these overlap the next by at least 1.43 eV."]}, "run_times": {"relaxation_and_ground_state": ["Our DFT code, r²SCAN single point, 4 runs (12 atoms, spin-polarised): from 17 s (54 k-points) to 26 s (300 k-points, light settings) on 4 vCPUs (AMD EPYC), summing to 87 s.", "Our DFT code, r²SCAN single point, 8 runs (spin-polarised): from 12 s (12 atoms, 243 k-points, light settings) to 94 s (48 atoms, 108 k-points, light settings) on 16 vCPUs (AMD EPYC), summing to 5.9 min.", "Our DFT code, r²SCAN relaxation, 2 runs (spin-polarised, 5 steps): 22 s (12 atoms, 243 k-points) and 3.3 min (24 atoms, 288 k-points) on 16 vCPUs (AMD EPYC).", "Our DFT code, r²SCAN single point with band energies (12 atoms, 576 k-points, bands at 101 k-points, spin-polarised): 32 s on 16 vCPUs (AMD EPYC).", "Our DFT code, r²SCAN single point with density of states (12 atoms, 98 k-points, 784-point k-mesh for the density of states, spin-polarised): 15 s on 16 vCPUs (AMD EPYC).", "Our DFT code, r²SCAN+SOC single point with density of states (12 atoms, 98 k-points, 784-point k-mesh for the density of states): 4.5 min on 16 vCPUs (AMD EPYC).", "Together these used 4.1 vCPU-hours."]}}